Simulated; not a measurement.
{"formula": "CePdIn4", "space_group": "Cmcm", "property": "electric field gradients and quadrupole couplings", "method": {"name": "r²SCAN", "program": "our DFT code", "known_error": "In our tests on 74 crystals, none a known magnet or with a U, 83 quadrupole couplings lay typically 10% from the measured ones, but small ones can be far off, and in four salts with nearly degenerate d orbitals Fe's Mössbauer splittings were mostly 1.6 to 3 times too large."}, "notes": ["The gradients are for atoms at rest. Vzz is the tensor's principal value of largest size. A coupling is the size of eQVzz/h, for the isotope's tabulated quadrupole moment Q (Stone, IAEA, INDC(NDS)-0833, 2021). A site's number counts its element's sites in the structure's order.", "Spin–orbit coupling is left out, which can move the gradients at and beside Ce and In. In our tests it moved some heavy elements' by next to nothing, and Bi's in Bi₂Se₃ by over half.", "The gradient at Pd is what is left of large parts that cancel. In our repeats of gradients over 0.3 × 10²¹ V/m² that passed our other checks, our DFT code's and VASP's sizes differed by over a quarter at 3 of 36 sites of Pd and 12 of 55 of Pt.", "The gradients are those of the magnetic state, whose order, uneven filling of the orbitals or slight distortion can give a site a gradient or an asymmetry that the structure's symmetry forbids. Where it makes a site's atoms differ, the largest is given. An NQR line leaves out the hyperfine field of that order, which would split it.", "The remaining notes are on the crystal's structure and ground state.", "r²SCAN leaves the 4f electron of trivalent Ce at the Fermi level, which can make an insulator a metal. A partly filled 4f shell has several states in r²SCAN, and a calculation can end in one that is up to 0.1 eV per atom above the lowest.", "r²SCAN can give a metal moments that are too large, or that the real one lacks, and can choose the wrong order."], "caution": "Some of these results are doubtful; see the notes after them.", "structure": {"cell": {"a": 4.568, "b": 17.077, "c": 7.319}, "sites": [["Ce", "4c", 0, 0.3826, 0.25], ["Pd", "4c", 0, 0.724, 0.25], ["In", "4a", 0, 0, 0], ["In", "4c", 0, 0.5695, 0.25], ["In", "8f", 0, 0.184, 0.0476]], "relaxed_in": "r²SCAN", "starting_structure": "a calculated one from the Materials Project"}, "values": {"sites": {"Ce": {"Vzz_1e21_V_per_m2": null}, "Pd": {"Vzz_1e21_V_per_m2": 1.45, "asymmetry": 0.24, "isotope": "105Pd", "quadrupole_coupling_size_MHz": 23.2, "highest_NQR_line_MHz": 6.88}, "In1": {"Vzz_1e21_V_per_m2": 8.4, "asymmetry": 0.83, "Vzz_axis": "at 47° to its shortest bond (to In)", "isotope": "115In", "quadrupole_coupling_size_MHz": 157, "highest_NQR_line_MHz": 24.6}, "In2": {"Vzz_1e21_V_per_m2": -15.3, "asymmetry": 0.25, "Vzz_axis": "along b (towards a neighbouring Pd)", "isotope": "115In", "quadrupole_coupling_size_MHz": 286, "highest_NQR_line_MHz": 47.4}, "In3": {"Vzz_1e21_V_per_m2": 8.46, "asymmetry": 0.92, "Vzz_axis": "at 47° to its shortest bond (to Pd)", "isotope": "115In", "quadrupole_coupling_size_MHz": 158, "highest_NQR_line_MHz": 24.4}}}, "ground_state": {"method": "r²SCAN", "program": "our DFT code", "energy_above_hull_meV_per_atom": 0, "magnetic_order": "antiferromagnetic", "kind_of_order_is_decided_in_this_method": false}, "notes_on_the_results": {"notes": ["In 10²¹ V/m², Vzz comes out as +6.6 (asymmetry 0.14) at Ce. That isn't given as a value, since the f shell may be partly filled, and this calculation can't be relied on for which of its orbitals are filled.", "By Löwdin's projections, In1's p orbital along the axis of Vzz holds 0.58 electrons, and the two across it 0.71 each on average; In2's p orbital along the axis of Vzz holds 0.76 electrons, and the two across it 0.61 each on average; In3's p orbital along the axis of Vzz holds 0.64 electrons, and the two across it 0.74 each on average. These counts move charge from anions to cations, so they compare only between sites with like neighbours, and to about 0.03 electron. In our tests an imbalance of under 0.2 electron followed the gradient poorly.", "At Pd, a coarser mesh of k-points may change the gradient by up to a quarter, or by 0.04 × 10²¹ V/m² where it is small.", "Where the asymmetry is near 1, Vzz's sign and axis say little.", "The remaining notes are on the crystal's structure and ground state.", "The magnetic order is undecided, since the states that were compared may fill their orbitals differently."]}, "run_times": {"this_property": ["Our DFT code, r²SCAN single point with electric field gradients, with its SCF unconverged, 2 runs (24 atoms, spin-polarised): 15 min (180 k-points) and 48 min (336 k-points) on 16 vCPUs (AMD EPYC).", "Our DFT code, r²SCAN single point with electric field gradients, 2 runs (24 atoms, spin-polarised): 7.2 min (180 k-points) and 19 min (336 k-points) on 16 vCPUs (AMD EPYC).", "Our DFT code, r²SCAN single point, with its SCF unconverged (24 atoms, 180 k-points, spin-polarised): 9.4 min on 16 vCPUs (AMD EPYC).", "Our DFT code, r²SCAN single point (24 atoms, 180 k-points, spin-polarised): 29 min on 32 vCPUs (Intel Xeon).", "Together these used 41 vCPU-hours."]}}